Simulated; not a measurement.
{"formula": "V2O5", "space_group": "C2/m", "property": "phonon spectrum", "method": {"name": "harmonic phonons by finite displacements in r²SCAN", "program": "The DFT code for the forces and phonopy 4.13 for the dynamical matrices, with our own scripts for the force constants, their interpolation and the sums", "known_error": "In our tests of r²SCAN on insulators without moments, the highest optical frequency at Γ, without any longitudinal shift, was typically 1.3% from the measured one (91 crystals) and the entropy at 298 K 1.2% (62), with nine in ten within about 6 and 4%, but one soft polar mode was 30% too low. Those tests had phonopy's usual interpolation, and not this one, which hasn't been tested against measurement. It's least sure for the softest sound waves, which it can make too stiff or too soft, and so for the displacements, above all in layers, chains or molecules."}, "notes": ["The force constants are from frozen waves at 6 distinct wavevectors, on a superlattice that is at least 7 Å across. One further wave was calculated apart, and the interpolation doesn't use it.", "The LO–TO splitting is from Born charges and ε∞ found by perturbation theory with r²SCAN.", "The optical frequencies at Γ are without the shift of the longitudinal modes.", "On a superlattice under 10 Å across the displacements may be off by 5% or more, since it has few of the long waves on which they rest.", "The sums over the modes are given whether or not the crystal survives to each temperature, and leave out anharmonicity and thermal expansion.", "An instability between the calculated wavevectors could be missed, as could a weak one to a uniform strain.", "The Debye temperature is that of a Debye spectrum with the same mean frequency, and can lie far from the usual one, which rests on the sound waves.", "Wavevectors q are in the reciprocal axes of the conventional cell.", "The remaining notes are on the crystal's structure and ground state.", "The gap in r²SCAN is typically 20 to 30% too narrow, by our tests."], "caution": "The crystal's structure or ground state is in some doubt; see the notes after the results.", "values": {"has_imaginary_modes": false, "highest_frequency_cm-1": 1137, "optical_frequencies_at_gamma_cm-1": [80, 82, 111, 120, 123, 131, 136, 136, 142, 150, 161, 172, 199, 209, 212, 221, 232, 250, 262, 263, 268, 268, 278, 279, 290, 292, 301, 304, 307, 307, 328, 336, 340, 361, 384, 399, 410, 436, 459, 467, 492, 494, 505, 512, 526, 526, 552, 565, 631, 668, 701, 711, 756, 841, 1048, 1056, 1094, 1106, 1115, 1129], "highest_longitudinal_frequency_at_gamma_cm-1": 1132, "frequencies_at_zone_boundary_cm-1": {"q = (0, 0, 1/2)": [37, 48, 60, 64, 77, 112, 124, 126, 131, 134, 137, 142, 151, 163, 163, 201, 205, 214, 222, 238, 250, 257, 259, 266, 268, 268, 278, 289, 297, 302, 307, 316, 317, 318, 334, 352, 375, 396, 411, 446, 458, 460, 478, 486, 494, 505, 519, 519, 537, 556, 588, 631, 668, 701, 738, 764, 886, 1056, 1060, 1104, 1109, 1116, 1128], "q = (1, 0, 0)": [40, 46, 75, 81, 87, 99, 109, 124, 132, 139, 140, 144, 149, 170, 177, 199, 211, 214, 228, 231, 241, 265, 267, 268, 270, 272, 279, 279, 293, 299, 305, 305, 322, 326, 350, 353, 381, 390, 408, 429, 445, 454, 472, 499, 501, 505, 519, 528, 540, 563, 585, 630, 668, 701, 721, 753, 883, 1051, 1062, 1090, 1107, 1125, 1137], "q = (1, 0, 1/2)": [40, 62, 76, 81, 102, 102, 102, 119, 130, 132, 141, 143, 149, 154, 170, 199, 209, 215, 231, 241, 246, 257, 260, 268, 268, 270, 279, 289, 293, 298, 305, 310, 317, 330, 343, 350, 373, 398, 410, 450, 455, 458, 487, 489, 501, 505, 513, 518, 534, 564, 591, 630, 668, 701, 725, 784, 854, 1056, 1059, 1095, 1106, 1119, 1136], "q = (1/2, 1/2, 0)": [94, 98, 113, 118, 126, 135, 137, 140, 145, 147, 151, 172, 178, 188, 192, 206, 214, 219, 228, 239, 249, 261, 261, 277, 332, 335, 344, 354, 356, 362, 369, 382, 389, 390, 406, 413, 419, 420, 427, 430, 456, 457, 466, 466, 479, 492, 509, 509, 518, 568, 571, 764, 792, 797, 813, 814, 859, 1038, 1040, 1087, 1089, 1105, 1113], "q = (1/2, 1/2, 1/2)": [98, 98, 113, 118, 124, 128, 135, 140, 142, 144, 152, 170, 176, 194, 199, 205, 218, 218, 226, 240, 247, 260, 264, 276, 330, 334, 347, 351, 354, 357, 371, 381, 391, 393, 406, 408, 420, 421, 424, 428, 457, 459, 467, 475, 489, 491, 499, 509, 515, 567, 570, 764, 787, 802, 813, 815, 858, 1038, 1040, 1087, 1088, 1105, 1113]}, "dispersion_cm-1": {"(ζ, 0, 0)": {"ζ = 0": [0, 0, 0, 80, 83, 111, 120, 131, 133, 136, 136, 142, 161, 163, 172, 199, 209, 212, 226, 234, 250, 262, 263, 268, 268, 279, 290, 290, 292, 301, 307, 307, 326, 328, 340, 350, 383, 399, 410, 413, 436, 459, 467, 494, 505, 512, 524, 527, 545, 552, 568, 631, 668, 701, 717, 756, 901, 1048, 1057, 1105, 1106, 1129, 1131], "ζ = 1/2*": [26, 32, 46, 81, 91, 107, 109, 124, 133, 138, 139, 143, 157, 170, 171, 199, 208, 219, 222, 231, 254, 256, 264, 268, 268, 279, 284, 287, 291, 301, 305, 306, 322, 328, 345, 352, 383, 392, 409, 423, 440, 457, 469, 497, 505, 508, 520, 528, 539, 563, 575, 631, 668, 701, 719, 756, 892, 1049, 1059, 1096, 1108, 1126, 1135], "ζ = 1": [40, 46, 75, 81, 87, 99, 109, 124, 132, 139, 140, 144, 149, 170, 177, 199, 211, 214, 228, 231, 241, 265, 267, 268, 270, 272, 279, 279, 293, 299, 305, 305, 322, 326, 350, 353, 381, 390, 408, 429, 445, 454, 472, 499, 501, 505, 519, 528, 540, 563, 585, 630, 668, 701, 721, 753, 883, 1051, 1062, 1090, 1107, 1125, 1137]}, "(0, ζ, 0)": {"ζ = 0": [0, 0, 0, 80, 82, 111, 120, 123, 131, 136, 136, 142, 150, 161, 172, 199, 209, 221, 226, 232, 250, 262, 263, 268, 271, 278, 279, 292, 301, 304, 306, 307, 328, 336, 340, 350, 361, 384, 399, 410, 436, 467, 485, 492, 494, 512, 526, 527, 552, 565, 629, 668, 701, 711, 756, 841, 847, 1048, 1057, 1094, 1106, 1115, 1129], "ζ = 1/2*": [94, 98, 113, 119, 125, 132, 137, 141, 144, 150, 151, 172, 177, 188, 192, 209, 214, 218, 227, 240, 247, 260, 261, 277, 326, 343, 345, 354, 356, 361, 365, 381, 386, 392, 405, 414, 416, 423, 424, 434, 450, 460, 465, 468, 479, 493, 507, 509, 519, 568, 571, 764, 788, 802, 813, 814, 858, 1038, 1040, 1087, 1089, 1105, 1113], "ζ = 1": [40, 46, 75, 81, 87, 99, 109, 124, 132, 139, 140, 144, 149, 170, 177, 199, 211, 214, 228, 231, 241, 265, 267, 268, 270, 272, 279, 279, 293, 299, 305, 305, 322, 326, 350, 353, 381, 390, 408, 429, 445, 454, 472, 499, 501, 505, 519, 528, 540, 563, 585, 630, 668, 701, 721, 753, 883, 1051, 1062, 1090, 1107, 1125, 1137]}, "(0, 0, ζ)": {"ζ = 0": [0, 0, 0, 80, 84, 111, 120, 126, 131, 136, 136, 142, 161, 161, 172, 199, 209, 212, 221, 233, 250, 262, 263, 268, 268, 279, 279, 290, 292, 301, 305, 307, 307, 328, 340, 351, 366, 399, 410, 436, 459, 467, 474, 492, 494, 505, 512, 527, 540, 552, 586, 631, 668, 701, 746, 756, 886, 1057, 1059, 1106, 1107, 1116, 1129], "ζ = 1/4*": [22, 29, 47, 74, 75, 112, 123, 125, 135, 135, 137, 142, 153, 161, 170, 200, 207, 213, 222, 235, 250, 259, 265, 268, 268, 268, 278, 289, 296, 302, 307, 310, 310, 325, 337, 352, 370, 398, 410, 441, 460, 461, 477, 489, 494, 505, 515, 524, 538, 554, 587, 631, 668, 701, 741, 761, 886, 1056, 1060, 1105, 1108, 1116, 1128], "ζ = 1/2": [37, 48, 60, 64, 77, 112, 124, 126, 131, 134, 137, 142, 151, 163, 163, 201, 205, 214, 222, 238, 250, 257, 259, 266, 268, 268, 278, 289, 297, 302, 307, 316, 317, 318, 334, 352, 375, 396, 411, 446, 458, 460, 478, 486, 494, 505, 519, 519, 537, 556, 588, 631, 668, 701, 738, 764, 886, 1056, 1060, 1104, 1109, 1116, 1128]}}, "density_of_states": {"bin_width_cm-1": 100, "percent_of_modes": [4, 21, 17, 17, 15, 8, 2, 5, 4, 0, 6, 4]}, "mean_frequency_cm-1": 421, "mean_frequency_by_element_cm-1": {"V": 356, "O": 448}, "debye_temperature_of_the_mean_frequency_K": 809, "widest_gap_cm-1": 131, "branch_groups": [{"branches": 57, "range_cm-1": [0, 907], "kinetic_energy_percent": {"O": 71, "V": 29}}, {"branches": 2, "range_cm-1": [1038, 1063], "kinetic_energy_percent": {"O": 77, "V": 23}}, {"branches": 4, "range_cm-1": [1086, 1137], "kinetic_energy_percent": {"O": 75, "V": 25}}], "zero_point_energy_meV_per_atom": 78.4, "vibrational_free_energy_meV_per_atom": {"50 K": 78, "100 K": 77, "200 K": 69, "298 K": 54, "600 K": -25, "1000 K": -184}, "vibrational_entropy_J_per_K_mol_atoms": {"50 K": 1.0, "100 K": 4.0, "200 K": 11.3, "298 K": 17.7, "600 K": 31.9, "1000 K": 43.8}, "isochoric_heat_capacity_J_per_K_mol_atoms": {"50 K": 2.3, "100 K": 7.1, "200 K": 14.0, "298 K": 17.8, "600 K": 22.4, "1000 K": 23.9}, "isochoric_specific_heat_at_298_K_J_per_g_K": 0.685, "mean_on_site_force_constant_N_per_m": {"V": 597, "O": 269}, "rms_displacement_along_one_axis_at_298_K_Å": {"V": 0.076, "O": 0.101}, "rms_displacement_along_one_axis_at_0_K_Å": {"V": 0.04, "O": 0.061}, "rms_displacement_by_axis_at_298_K_Å": {"V": {"a": 0.084, "b": 0.066, "c": 0.073}, "O": {"a": 0.103, "b": 0.102, "c": 0.097}}}, "measured": ["Measured on V2O5 (Pmmn): heat capacity 127.7 J/(mol K) (298.15 K, evaluated compilation).", "Measured on V2O5 (shcherbinaite, Pmmn): heat capacity 127.74 J/(mol K), or 18.249 J/(K·mol of atoms) (298 K).", "Measured on V2O5 (Pmmn): heat capacity 131 J/(mol K) (298 K).", "Measured on V2O5 (layered V2O5 (PDF 41-1426), Pmmn): highest zone-centre phonon 996 cm⁻¹ (powder, operando Raman spectroscopy).", "Measured on V2O5 (Pmmn): highest zone-centre phonon 992 cm⁻¹ (Raman spectroscopy).", "Measured on V2O5 (orthorhombic, Pmmn): standard entropy 131 J/(mol K) (298 K).", "Measured on V2O5 (Pmmn): standard entropy 131 J/(mol K) (298 K)."], "structure": {"cell": {"a": 15.451, "b": 3.565, "c": 10.154, "beta": 110.54}, "sites": [["V", "4i", 0.1171, 0, 0.1145], ["V", "4i", 0.2907, 0, 0.414], ["V", "4i", 0.3398, 0, 0.1114], ["O", "2a", 0, 0, 0], ["O", "4i", 0.1123, 0, 0.2672], ["O", "4i", 0.1825, 0, 0.9438], ["O", "4i", 0.2439, 0, 0.5744], ["O", "4i", 0.2672, 0, 0.2235], ["O", "4i", 0.3637, 0, 0.9258], ["O", "4i", 0.3978, 0, 0.4792], ["O", "4i", 0.4404, 0, 0.2202]], "relaxed_in": "r²SCAN", "starting_structure": "a calculated one from the Materials Project"}, "ground_state": {"method": "r²SCAN", "program": "dft", "energy_above_hull_meV_per_atom": 35, "magnetic_order": "none"}, "notes_on_the_results": {"notes": ["For the interpolation, each force constant, apart from the dipoles' part, which is summed by Ewald's method, is shared among its pair's periodic images, with weights that fall as the seventh power of their distance, and the shares are then adjusted to meet Born and Huang's conditions of rotational invariance and zero stress. That leaves the modes at the superlattice's own wavevectors as they were calculated.", "Calculated apart, the lowest mode is 35 cm⁻¹ at q = (1/8, 1/8, −1/8), where the interpolation gives 33.", "The zone's boundary is listed only where a wave doubles the cell. The softest mode there has 54% of its kinetic energy on V and 46% on O, and moves the atoms mostly along a.", "The dispersion's lines are in the reciprocal axes of the conventional cell, and run from Γ up to the wave that doubles the primitive cell. A point with * is interpolated, which is least sure for the lowest branches, and can make a real mode imaginary, or an imaginary one real. At ζ = 0 the longitudinal modes have their shift for that direction. On a superlattice under 10 Å across, a low mode with * can be off by half or more, as one was in our test of HfVGe.", "The remaining notes are on the crystal's structure and ground state.", "The crystal lies 35 meV per atom above another structure of this formula, one from our own calculations in space group P4/n.", "Another structure of this formula, a measured one (COD 2020756) in space group Pmmn, lies 23 meV per atom below the crystal."]}, "run_times": {"this_property": ["r²SCAN single point, 210 runs: from 13 s (21 atoms, 112 k-points) to 5.0 min (168 atoms, 12 k-points) on 16 vCPUs, summing to 3.0 h.", "r²SCAN DFPT permittivity and Born charges with their ground state (21 atoms, 60 k-points, further k-points of its own for the field's response): 35 s on 16 vCPUs (AMD EPYC).", "phonopy, phonon spectrum and thermal properties from given force constants (21 atoms): 12 s on 4 vCPUs (AMD EPYC).", "phonopy, phonon spectrum and thermal properties from given force constants (21 atoms): 1.8 min on 1 vCPU (Intel Xeon).", "phonopy, phonon density of states from given force constants (21 atoms): 43 s on 1 vCPU (Intel Xeon).", "phonopy, phonon dispersion from given force constants (21 atoms): 1 s on 1 vCPU (Intel Xeon).", "Together these used 48 vCPU-hours."]}}